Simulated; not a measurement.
{"formula": "LuVO4", "space_group": "I4_1/amd", "property": "point defect", "of": {"defect": "interstitial O"}, "method": {"name": "HSE06 supercell at one k-point, with the atoms held where r²SCAN left them after a search in PBEsol, and corrected for its size", "program": "VASP 6.6.1, with our DFT code for the band gap and the permittivities, and pydefect 0.10.1 for the correction", "known_error": "This sort of defect wasn't checked systematically, but donors' levels deeper than 0.1 eV were 0.3 eV from measured ones on average, and anion vacancies' 0.5 eV."}, "notes": ["Charges from +2 to −2 were calculated, in a supercell of 72 atoms whose images lie 9.9 Å apart. There, at one mean-value k-point, away from Γ, VASP relaxed 16 defect structures with PBEsol, and then, with r²SCAN, the best at each charge that the defect held. A relaxation stops, often at its first step in the second functional, once it is predicted to gain under 4 meV more in the first or 8 meV in the second, and that gain is counted. One that runs out of steps may have up to 50 meV left. The size correction (after Kumagai and Oba) uses a static permittivity of 9.4 to 16.0 by axis.", "Each charge's spin was chosen in PBEsol, at a k-point that splits degenerate levels, so a higher one may be the true one. Only its likeliest places were calculated, so a lower one may have been missed. Only the nearest neighbours are listed, so longer bonds may be left out.", "The remaining notes are on the crystal's structure and ground state.", "In our tests on thirteen oxides of pentavalent V, the gap in r²SCAN was from 13% narrower than the measured one to 30% wider, and more often wider."], "caution": "Some of these results are doubtful; see the notes after them.", "structure": {"origin_choice": 2, "cell": {"a": 7.016, "c": 6.215}, "sites": [["Lu", "4a", 0, 0.75, 0.125], ["V", "4b", 0, 0.25, 0.375], ["O", "16h", 0, 0.0631, 0.1996]], "relaxed_in": "r²SCAN", "starting_structure": "a measured one from the Crystallography Open Database"}, "values": {"host_band_gap_eV": 4.48, "stable_charges": [2, 1, 0, -2], "transition_levels": [{"charges": "+2/+1", "above_valence_band_eV": 0.32, "below_conduction_band_eV": 4.16}, {"charges": "+1/0", "above_valence_band_eV": 1.06, "below_conduction_band_eV": 3.42}, {"charges": "0/-2", "above_valence_band_eV": 3.43, "below_conduction_band_eV": 1.05}]}, "ground_state": {"method": "r²SCAN", "program": "our DFT code", "energy_above_hull_meV_per_atom": 0, "magnetic_order": "none"}, "notes_on_the_results": {"notes": ["VASP then ran HSE06 on five of the defect's structures and on the perfect cell, with the atoms held. Those are the states that were stable in r²SCAN or might become so, and the hybrid hasn't tested any other charge. The valence-band top is the perfect cell's highest level, moved by r²SCAN's step from its k-point to the true top, and the gap of 4.5 eV is HSE06's by our DFT code.", "As the Fermi level rises through the gap, the defect's charge goes from +2 to +1, then 0, then −2. (+2/+1) lies 0.32 eV above the valence-band top and 4.16 eV below the conduction-band bottom. (+1/0) lies 1.06 eV above the valence-band top and 3.42 eV below the conduction-band bottom. (0/−2) lies 3.43 eV above the valence-band top and 1.05 eV below the conduction-band bottom. It takes more than one electron at once (negative U), and there the charge −1 lies 0.24 eV higher.", "Counting from the valence-band top, the study from r²SCAN's energies, in the same gap, has (+2/+1) at 0.08 eV; (+1/0) at 1.08 eV; (0/−2) at 3.19 eV.", "At a charge of −2, it has 2 V at 1.94 to 2.01 Å, 1 Lu at 2.30 Å and 2 O at 2.31 Å, and 2 O atoms have moved 0.7 to 0.8 Å away from it. At a charge of 0, it has 1 O at 1.52 Å. At a charge of +1, with one unpaired electron and 80% of the atoms' spin on two O, it has 1 O at 1.39 Å. At a charge of +2, it has 2 O at 1.48 to 1.51 Å.", "At a charge of +2, HSE06 leaves a force of 1.4 eV/Å, net of any in the perfect cell, on an atom, so that state might gain up to some tenths of an eV by relaxing.", "In the study in r²SCAN, the last hole at a charge of +2 is bound hardly more deeply, if at all, than one that traps itself in the perfect crystal, which gains perhaps 0.29 eV with its self-interaction avoided. So it may belong or pass to the host, and that charge may not be stable. In such a compound of V, HSE06's gap may be too wide as well as too narrow, and the levels' depths err with it."]}, "run_times": {"this_property": ["Our DFT code, r²SCAN single point (12 atoms, 4×4×4 k-mesh): 7 s on 4 vCPUs (AMD EPYC).", "Our DFT code, HSE06 single point (12 atoms, 32 k-points): 12 s on 16 vCPUs (AMD EPYC).", "Our DFT code, r²SCAN single point with band energies (12 atoms, 5×5×5 k-mesh, bands at 4 k-points): 6 s on 4 vCPUs (AMD EPYC).", "Our DFT code, r²SCAN DFPT Γ-point phonons, permittivity and Born charges with their ground state (12 atoms, 4×4×4 k-mesh, further k-points of its own for the field's response): 11 s on 16 vCPUs (AMD EPYC).", "pydefect, finite-size charge corrections, 19 runs: 1 to 4 s each on 4 vCPUs, summing to 42 s.", "Its runs, timed or not, include those on the perfect crystal, and the semilocal search for the defect's structures."]}}